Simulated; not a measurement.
{"formula": "HgCd2Te3", "space_group": "Cmc2_1", "property": "point defect", "of": {"defect": "Te vacancy", "site": ["Te", "4a", 0, 0.167, 0.374]}, "method": {"name": "DD-RSH-CAM supercell at one k-point, with the atoms held where r²SCAN+rVV10 left them after a search in PBEsol, and corrected for its size", "program": "VASP 6.6.1, with our DFT code for the band gap and the permittivities, and pydefect 0.10.1 for the correction", "known_error": "Seven anion vacancies' levels were 0.2 eV from measured ones on average."}, "notes": ["Charges from +2 to −4 were calculated, in a supercell of 48 atoms whose images lie 11.0 Å apart. There, at one mean-value k-point, away from Γ, VASP relaxed 21 defect structures with PBEsol, and then, with r²SCAN+rVV10, the best at each charge that the defect held. A relaxation stops, often at its first step in the second functional, once it is predicted to gain under 4 meV more in the first or 8 meV in the second, and that gain is counted. One that runs out of steps may have up to 50 meV left. The size correction (after Kumagai and Oba) uses a static permittivity of 12.5 to 13.5 by axis. Of two sites it is on the one that is lowest at a charge of +2, by 0.12 eV in PBEsol. Its other charges were started only there, and on another site its levels may differ.", "VASP then ran DD-RSH-CAM on six of the defect's structures and on the perfect cell, with the atoms held. Those are the states that were stable in r²SCAN or might become so, and the hybrid hasn't tested any other charge. The valence-band top is the perfect cell's highest level, moved by r²SCAN's step from its k-point to the true top, and the gap of 1.4 eV is DD-RSH-CAM's by our DFT code. These values leave out spin–orbit coupling, which narrows the ground state's gap by 0.25 eV. DD-RSH-CAM's share of exact exchange falls from 100% at short range to 12% at long range, which is the inverse of the crystal's electronic permittivity, and is half way between at 0.4 Å.", "The remaining notes are on the crystal's structure and ground state.", "The ground state's two gaps alone don't show whether spin–orbit coupling has inverted the bands.", "Without spin–orbit coupling, a narrow gap in r²SCAN+rVV10 of a compound of Sb, Te, Hg or Tl can be too wide as well as too narrow.", "With spin–orbit coupling a gap in r²SCAN+rVV10 is usually too narrow, unless the bands are inverted, so it needn't be nearer the real one than the gap without."], "caution": "Some of these results are doubtful; see the notes after them.", "values": {"host_band_gap_eV": 1.4, "stable_charges": [2, 0, -2], "transition_levels": [{"charges": "+2/0", "above_valence_band_eV": 0.68, "below_conduction_band_eV": 0.71}, {"charges": "0/-2", "above_valence_band_eV": 1.33, "below_conduction_band_eV": 0.07}]}, "structure": {"cell": {"a": 13.802, "b": 7.971, "c": 7.563}, "sites": [["Hg", "4a", 0, 0.1668, 0], ["Cd", "8b", 0.1669, 0.3333, 0.4988], ["Te", "4a", 0, 0.167, 0.374], ["Te", "8b", 0.1669, 0.3338, 0.8723]], "relaxed_in": "r²SCAN+rVV10", "starting_structure": "a calculated one from the Open Quantum Materials Database"}, "ground_state": {"method": "r²SCAN+rVV10", "program": "our DFT code", "energy_above_hull_meV_per_atom": 8, "magnetic_order": "none"}, "notes_on_the_results": {"notes": ["As the Fermi level rises through the gap, the defect's charge goes from +2 to 0, then −2. (+2/0) lies 0.68 eV above the valence-band top and 0.71 eV below the conduction-band bottom. It takes more than one electron at once (negative U), and there the charge +1 lies 0.55 eV higher. (0/−2) lies 1.33 eV above the valence-band top and 0.07 eV below the conduction-band bottom. It takes more than one electron at once (negative U), and there the charge −1 lies 0.38 eV higher.", "Counting from the valence-band top, the study from r²SCAN+rVV10's energies, in HSE06's gap of 1.1 eV, has (+2/0) at 0.33 eV; (0/−2) at 0.97 eV. That puts (+2/0) 0.73 eV and (0/−2) 0.09 eV below HSE06's conduction-band bottom.", "At a charge of +2, its 2 nearest Cd (at first 2.82 Å away) move about 0.65 Å outwards, and its 2 nearest Hg (at first 2.83 Å away) move about 0.7 Å outwards. At a charge of 0, one Hg atom nearby moves 2.2 Å, into the empty site, and then has 1 Cd at 2.98 Å, 1 Hg at 3.30 Å and 1 Te at 3.48 Å. At a charge of −2, one Hg atom nearby moves 1.9 Å, and then has 1 Cd at 2.77 Å, 1 Hg at 3.06 Å and 2 Te at 3.17 Å, while one other Hg atom moves 1.8 Å towards the site.", "That near the conduction-band bottom, and at so high a charge, (0/−2) may not lie in the gap at all, given the error of the correction for the cell's size.", "At a charge of 0 it has in effect become Hg on Te's site beside a vacancy of Hg. No barrier to that change was calculated, so a plain vacancy may persist, with other levels. Only the nearest neighbours are listed, so longer bonds may be left out.", "Another form of this crystal is 4 meV per atom lower, so this one may be unstable to a distortion that this supercell can't hold."]}, "run_times": {"this_property": ["Our DFT code, r²SCAN DFPT permittivity and Born charges with their ground state (12 atoms, 90 k-points, further k-points of its own for the field's response): 2.2 min on 16 vCPUs (AMD EPYC).", "Our DFT code, RPA@r²SCAN dielectric matrix at one q-point with its ground state (12 atoms, 1 k-point, 1,736 empty bands, 150 eV screening cutoff): 35 s on 16 vCPUs (AMD EPYC).", "Our DFT code, DD-RSH-CAM single point (12 atoms, 36 k-points): 5.6 min on 16 vCPUs (Intel Xeon).", "Our DFT code, r²SCAN single point, 2 runs (12 atoms): 16 s (3×3×3 k-mesh) and 32 s (90 k-points) on 4 vCPUs (AMD EPYC).", "Our DFT code, r²SCAN single point with band energies (12 atoms, 60 k-points, bands at 70 k-points): 29 s on 16 vCPUs (AMD EPYC).", "Our DFT code, r²SCAN single point with band energies (12 atoms, 60 k-points, bands at 4 k-points): 26 s on 4 vCPUs (AMD EPYC).", "Our DFT code, HSE06 single point (12 atoms, 36 k-points): 2.9 min on 16 vCPUs (AMD EPYC).", "Our DFT code, r²SCAN single point with band energies (12 atoms, 60 k-points, bands at 4 k-points): 28 s on 4 vCPUs (AMD EPYC).", "Our DFT code, r²SCAN DFPT Γ-point phonons, permittivity and Born charges with their ground state (12 atoms, 90 k-points, further k-points of its own for the field's response): 3.2 min on 16 vCPUs (AMD EPYC).", "pydefect, finite-size charge corrections, 36 runs: 2 to 3 s each on 4 vCPUs, summing to 76 s.", "Its runs, timed or not, include those on the perfect crystal, and the semilocal search for the defect's structures."]}}